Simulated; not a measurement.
{"formula": "Li2Pb3US6", "space_group": "C2/m", "property": "orbital make-up of the electronic states", "method": {"name": "r²SCAN, with Löwdin's projections of the states", "program": "our DFT code", "known_error": "In our tests on 61 crystals, our DFT code and VASP agreed within 0.05 eV on a centre and 1 point on a share nine times in ten, but another choice of orbitals often changes a share by 10 to 60% of itself, and typically moves a centre by 0.1 eV, or by 0.3 for an early metal's d and 0.7 for a metal's p."}, "notes": ["Our DFT code projects the states on free atoms' orbitals, made orthogonal by Löwdin's method, and our own script averages over energy, so counts and shares are approximate.", "A shell's centre is the mean energy of the middle 80% of its filled states, over all its element's atoms, and its marks are the means around their 10% and 90% points. Its count includes its share of the bonds, so a formally empty shell has one too.", "Energies are from the valence-band top, and states are counted down to −12 eV, or −17 for Pb 6s, Pb 6p, U 6d and S 3p. A shell may have gaps between its marks, so its centre is a mean and needn't be a level. Weight in a distant band can pull a mark far out, and the centre too.", "In reality the 5f states of U are much changed by spin–orbit coupling and by correlation, which are left out, so their figures are only a rough guide.", "The shares of the highest filled and the lowest empty state are means over any states that are degenerate with them. Those within 0.3 eV can differ, since a flatter band nearby can outweigh that state.", "The rest of the states lies in shells that aren't named, such as most elements' outer s, or in no orbital, as between the atoms. Most metals' empty p shells aren't projected on, so their neighbours' counts and shares take in part of that weight.", "The d shell of U is wide enough to take in part of the neighbours' states, so its weight in the filled states can be too high.", "These states are calculated without spin–orbit coupling, which would split Pb 6p.", "The remaining notes are on the crystal's structure and ground state.", "A partly filled 5f shell has several states in r²SCAN, and a calculation can end in one that is up to 0.1 eV per atom above the lowest, with another gap and another ranking of the magnetic orders.", "The ground state's moments on uranium are the spins alone, without the orbital moments that spin–orbit coupling brings. The real moments on uranium, and their order, may be quite different, or they may vanish.", "r²SCAN puts the filled 5f levels of uranium too high and the empty ones too low, so the real gap may be much wider than r²SCAN's.", "With spin–orbit coupling a gap in r²SCAN is usually too narrow, so it needn't be nearer the real one than the gap without.", "r²SCAN can choose the wrong magnetic order, or give one to a crystal that really has none."], "caution": "The crystal's structure or ground state is in some doubt; see the notes after the results.", "values": {"filled_shells": {"Pb 6s": {"electrons_per_atom": 1.9, "centre_eV": -7.43, "lower_mark_eV": -9.8, "upper_mark_eV": -1.6}, "Pb 6p": {"electrons_per_atom": 1.5, "centre_eV": null, "lower_mark_eV": null, "upper_mark_eV": -2.4}, "U 6d": {"electrons_per_atom": 2.4, "centre_eV": null, "lower_mark_eV": null, "upper_mark_eV": -1.9}, "U 5f": {"electrons_per_atom": 2.9, "centre_eV": -0.74, "lower_mark_eV": -2.7, "upper_mark_eV": -0.1}, "S 3p": {"electrons_per_atom": 4.7, "centre_eV": -2.82, "lower_mark_eV": -4.7, "upper_mark_eV": -1.5}}, "shares_within_0.3_eV_of_the_valence_band_top_percent": {"U 5f": 87, "S 3p": 9, "Pb 6p": 2, "Pb 6s": 1, "the rest": 1}, "shares_within_0.3_eV_of_the_conduction_band_bottom_percent": {"U 5f": 77, "S 3p": 13, "Pb 6p": 5, "Pb 6s": 1, "the rest": 4}, "shares_of_the_highest_filled_state_percent": {"U 5f": 67, "S 3p": 26, "Pb 6s": 5, "Pb 6p": 1, "the rest": 1}, "shares_of_the_lowest_empty_state_percent": {"U 5f": 74, "S 3p": 13, "Pb 6p": 7, "U 6d": 1, "the rest": 4}}, "structure": {"cell": {"a": 6.949, "b": 12.107, "c": 7.152, "beta": 107.91}, "sites": [["Li", "4g", 0, 0.1816, 0], ["Pb", "2c", 0, 0, 0.5], ["Pb", "4h", 0, 0.3331, 0.5], ["U", "2b", 0, 0.5, 0], ["S", "4i", 0.264, 0, 0.2453], ["S", "8j", 0.2378, 0.3404, 0.2189]], "relaxed_in": "r²SCAN", "starting_structure": "a calculated one from the Alexandria database"}, "ground_state": {"method": "r²SCAN", "program": "our DFT code", "energy_above_hull_meV_per_atom": 27, "magnetic_order": "antiferromagnetic", "kind_of_order_is_decided_in_this_method": false}, "notes_on_the_results": {"notes": ["Part of Pb 6p lies far down, among the s bands, which pull its lower mark down to −12.7 eV, and can pull its centre too, which comes out at −4.78 eV, so neither is given as a value.", "Part of U 6d lies far down, among the s bands, which pull its lower mark down to −12.8 eV, and can pull its centre too, which comes out at −5.12 eV, so neither is given as a value.", "The remaining notes are on the crystal's structure and ground state.", "The magnetic order is undecided, since the lowest states are too close to rank with confidence.", "The gap depends on the order: in r²SCAN and on the same k-points, another state, with a net moment of 2.0 μB per formula unit, has a gap that is 0.23 eV narrower."]}, "run_times": {"this_property": ["Our DFT code, r²SCAN single point with density of states (24 atoms, 80 k-points, 288-point k-mesh for the density of states, spin-polarised): 3.8 min on 16 vCPUs (AMD EPYC)."]}}